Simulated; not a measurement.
{"formula": "K3TlLa2O6", "space_group": "C2/m", "property": "effective masses", "method": {"name": "r²SCAN without spin–orbit coupling or phonons, as the bare bands' conductivity masses, averaged over each edge's carriers at 300 K", "program": "The DFT code and BoltzTraP2 26.3.1", "known_error": "We have no test on bands as narrow as its holes', whose masses depend strongly on the functional, and whose real carriers often hop as small polarons, while in our tests the electrons' masses of 12 semiconductors were 8% off HSE06's."}, "notes": ["A carrier's mass is the harmonic mean over directions.", "The distance to the next band is the least at one k-point, among the states within 0.1 eV of the edge.", "Spin–orbit coupling on its heavy atoms can change the masses markedly.", "Coordinates of k are in the reciprocal axes of the conventional cell.", "The remaining notes are on the crystal's structure and ground state.", "The gap in r²SCAN is typically 20 to 30% too narrow, by our tests."], "caution": "Some of these results are doubtful; see the notes after them.", "structure": {"cell": {"a": 6.259, "b": 10.845, "c": 6.576, "beta": 108.31}, "sites": [["K", "2a", 0, 0, 0], ["K", "4g", 0, 0.34, 0], ["Tl", "2d", 0, 0.5, 0.5], ["La", "4h", 0, 0.1672, 0.5], ["O", "4i", 0.2403, 0, 0.6965], ["O", "8j", 0.2285, 0.3373, 0.6987]], "relaxed_in": "r²SCAN", "starting_structure": "a calculated one from the Alexandria database"}, "values": {"electron_mass_mₑ": 0.73, "electron_masses_by_direction_mₑ": {"at 10° from a": 0.66, "along b": 0.72, "at 10° from the normal to the ab plane": 0.82}, "electron_density_of_states_mass_mₑ": 0.69, "effective_density_of_conduction_states_at_300_K_per_cm3": 1.4e+19, "conduction_bottom_at": "Γ", "distance_to_the_next_conduction_band_eV": 2.86, "hole_mass_mₑ": 6.1, "hole_masses_by_direction_mₑ": {"along b": 4.5, "at 6° from the normal to the bc plane": 4.9, "at 6° from c": 14}, "hole_density_of_states_mass_mₑ": 11, "effective_density_of_valence_states_at_300_K_per_cm3": 9.7e+20, "valence_top_at": "near k = (0.5, 0, −0.57)", "distance_to_the_next_valence_band_eV": 0.0}, "ground_state": {"method": "r²SCAN", "program": "dft", "energy_above_hull_meV_per_atom": 40, "magnetic_order": "none"}, "notes_on_the_results": {"notes": ["A check of the slopes at some points suggests that the interpolation makes the holes about 13% too heavy."]}, "run_times": {"this_property": ["r²SCAN single point with band energies, 5 runs (12 atoms, 45 k-points): from 7 s (bands at 88 k-points) to 18 s (bands at 320 k-points) on 16 vCPUs (Intel Xeon), summing to 63 s.", "r²SCAN single point with band energies (12 atoms, 45 k-points, bands at 1 k-point): 6 s on 4 vCPUs (Intel Xeon).", "BoltzTraP2, band interpolation and Boltzmann transport (12 atoms, 9 bands, 600 irreducible k-points): 9 s on 4 vCPUs (Intel Xeon).", "Together these used 18 vCPU-minutes."]}}